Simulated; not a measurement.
{"conductor": "CuAl2 (θ phase)", "boundary": "(211) twin boundary", "disorientation_deg": 68, "guest": "F as an interstitial", "series": ["The resistance that guests add to the (211) twin boundary of CuAl2 (θ phase)", "The resistance that F adds to conductors' grain boundaries"], "method": "Landauer transmission at zero bias between two semi-infinite perfect crystals, from plane-wave PAW DFT in our DFT code, in r²SCAN, PBEsol and LAK (the meta-GGA of Lebeda, Aschebrock and Kümmel), all on one structure. The junction's potential comes from a slab of 121 atoms, with about 15 Å or more of each crystal, k-points that span 38 Å or more, a Gaussian smearing of 0.1 eV and no search for lower electronic states. Each crystal's potential comes from a bulk run of its own. The plane waves fade out smoothly around 570 eV in r²SCAN, 510 eV in PBEsol and 570 eV in LAK. The conductance per area, G, is averaged over the electrons' energies at 300 K, with the atoms at rest, and is summed over 1,130 inequivalent k-points in r²SCAN, which the program refined. With G₁ and G₂ the perfect crystals' ballistic conductances, the specific resistance is 1/G − (1/G₁ + 1/G₂)/2, a formula that takes the arriving electrons' directions to be randomised. 1 fΩ m² is 10⁻¹⁵ Ω m². Those sizes and methods are of the cell with 2.71 guests per nm². The clean boundary has the same cutoffs, in its own repeat.", "structure_found_by": "The clean boundary is flat, ordered and at 0 K. 873 trials on interatomic potentials, ranked by the learned potential PET-MAD, proposed its forms, at the crystal's own composition. r²SCAN relaxed the best in a periodic bicrystal, whose boundaries are about 14 Å apart, and this is the lowest that ended soundly, or the simplest that ties with it. It was then set between two perfect crystals at r²SCAN's lattice, which were held at the offset of that bicrystal's grains, and r²SCAN relaxed the 19 Å between them again, in a slab with about 7 Å or more of each. At 1.36 guests per nm², a learned potential proposed the guest's sites, r²SCAN relaxed 6 of them, and the lowest sound one was taken. Each denser cell starts from that site in a smaller repeat, with no new search, so it needn't be the lowest form at its coverage, and whether it would form wasn't calculated. Every cell was relaxed as a bicrystal with guests at one of its two boundaries, whose grains could part and slide, and then between perfect crystals as the clean one was. The guests are an ordered array, and not a random one. The dilute guest had no moment over 0.1 μB, so no cell has spin.", "tests": "On 15 ordered grain boundaries in 11 conductors, 25 Å of each crystal in the slab changed the resistance by at most 0.5%. Relaxing a region about 10 Å thicker around each of those boundaries changed its resistance by at most 2%. As a second code, SIESTA with TBtrans repeated 200 of our smaller ordered boundaries in PBEsol, on the same structures and by the same formula. Of those, 95 had a guest, and 183 were drawn at random. It gave no result on 2 more. Our DFT code's whole resistance differed from SIESTA's by a median 1.3%, and by at most 20%. In seven null tests, in which the guest was the host's own atom in a shaken supercell, the resistance came within 1.5% of the clean boundary's, and our margin for a real change is twice that. Without the refined run, what the guests add in the main method moved by a median 0.2% of the clean boundary's resistance, and by at most 3%, in 51 cells of 19 cases. A null test at copper's coherent twin was then 3.6% off, so without that run the margin is 7% at a boundary that reflects under a tenth.", "lab_check": "We found no usable measurement of what a known amount of an impurity adds to a boundary's resistance. On elemental metals' clean boundaries this method missed its lab check, as in earlier studies, since real polycrystals resisted up to several times as much.", "doubts": ["Some of these results are doubtful; see the notes after them."], "the_dilute_site": {"about": "In r²SCAN, PBEsol and RPBE, on r²SCAN's structures, scaled to each method's lattice, at a fixed length and at 0 K. A negative energy favours the boundary over the guest's lowest such site in the bulk. In 20 tests, twice the area moved such an energy by about 0.04 eV on average (3 to 6% of the mean size), and by 0.2 eV at most. The lab check above isn't of these energies.", "sort": "an added atom", "distance_from_the_boundary's_plane_A": 0.39, "segregation_energy_eV": {"r²SCAN": -0.47, "PBEsol": -0.43, "RPBE": -0.38}}, "by_coverage": [{"guests_per_nm2": 1.36, "guests'_spacing_along_their_rows_and_between_those_A": [8.4, 8.8], "doubts": ["Some of these results are doubtful; see the notes after them."], "results": {"r²SCAN": {"specific_resistance_fOhm_m2": 0.962, "conductance_per_fOhm_m2": 0.497, "perfect_crystal's_ballistic_conductance_per_fOhm_m2": 0.952, "percent_of_channels_reflected": 47.8, "program's_estimate_of_the_k_sum's_error_in_the_conductance_percent": 0.8}, "PBEsol": {"specific_resistance_fOhm_m2": 0.916, "conductance_per_fOhm_m2": 0.5182, "perfect_crystal's_ballistic_conductance_per_fOhm_m2": 0.986, "percent_of_channels_reflected": 47.5, "program's_estimate_of_the_k_sum's_error_in_the_conductance_percent": 0.8}, "LAK": {"specific_resistance_fOhm_m2": 0.993, "conductance_per_fOhm_m2": 0.4843, "perfect_crystal's_ballistic_conductance_per_fOhm_m2": 0.933, "percent_of_channels_reflected": 48.1, "program's_estimate_of_the_k_sum's_error_in_the_conductance_percent": 0.8}}, "clean_boundary's_specific_resistance_fOhm_m2": {"r²SCAN": 0.914, "PBEsol": 0.867, "LAK": 0.948}, "added_resistance_fOhm_m2": {"r²SCAN": 0.048, "PBEsol": 0.049, "LAK": 0.046}, "added_as_percent_of_the_clean": {"r²SCAN": 5, "PBEsol": 6, "LAK": 5}, "agreement": "All 3 methods with a value have it raise the resistance, by 5% to 6%.", "in_r²SCAN": {"guest's_neighbours_within_1.25_times_its_shortest_bonds_A": {"Al": [1.89, 1.91, 2.11]}, "widening_over_the_clean_boundary_A": 0.06, "grains'_slide_from_the_start_A": 0.02, "largest_change_in_a_distance_under_3.5_A_from_the_start_A": 0.03, "guest's_Bader_charge_e": "left out, as the program doubted its basins"}, "notes_on_the_results": {"doubts": ["In r²SCAN and PBEsol and LAK this cell or the clean one lacks the second, refined self-consistent run, so their difference is less sure."]}}, {"guests_per_nm2": 2.71, "guests'_spacing_along_their_rows_and_between_those_A": [4.9, 7.6], "doubts": ["Some of these results are doubtful; see the notes after them."], "results": {"r²SCAN": {"specific_resistance_fOhm_m2": 1.0, "conductance_per_fOhm_m2": 0.4867, "perfect_crystal's_ballistic_conductance_per_fOhm_m2": 0.951, "percent_of_channels_reflected": 48.8, "program's_estimate_of_the_k_sum's_error_in_the_conductance_percent": 0.7}, "PBEsol": {"specific_resistance_fOhm_m2": 0.949, "conductance_per_fOhm_m2": 0.5098, "perfect_crystal's_ballistic_conductance_per_fOhm_m2": 0.988, "percent_of_channels_reflected": 48.4, "program's_estimate_of_the_k_sum's_error_in_the_conductance_percent": 0.7}, "LAK": {"specific_resistance_fOhm_m2": 1.04, "conductance_per_fOhm_m2": 0.4736, "perfect_crystal's_ballistic_conductance_per_fOhm_m2": 0.932, "percent_of_channels_reflected": 49.2, "program's_estimate_of_the_k_sum's_error_in_the_conductance_percent": 0.7}}, "clean_boundary's_specific_resistance_fOhm_m2": {"r²SCAN": 0.914, "PBEsol": 0.867, "LAK": 0.948}, "added_resistance_fOhm_m2": {"r²SCAN": 0.09, "PBEsol": 0.082, "LAK": 0.091}, "added_as_percent_of_the_clean": {"r²SCAN": 10, "PBEsol": 9, "LAK": 10}, "agreement": "All 3 methods with a value have it raise the resistance, by 9% to 10%.", "in_r²SCAN": {"guest's_neighbours_within_1.25_times_its_shortest_bonds_A": {"Al": [1.83, 1.86]}, "widening_over_the_clean_boundary_A": 0.17, "grains'_slide_from_the_start_A": 0.15, "largest_change_in_a_distance_under_3.5_A_from_the_start_A": 0.4, "guest's_Bader_charge_e": "left out, as the program doubted its basins"}, "notes_on_the_results": {"doubts": ["In r²SCAN and PBEsol and LAK this cell or the clean one lacks the second, refined self-consistent run, so their difference is less sure."]}}], "the_boundary": {"about": "In r²SCAN, for the clean boundary in the periodic bicrystal. A bond joins unlike atoms within 3.2 Å. An atom is disturbed if its neighbours lie, as a root mean square, over a tenth of the shortest bond from their places in either grain.", "lattice_constants_A": [6.001, 6.001, 4.8], "energy_J_m2": 0.283, "excess_volume_A3_per_A2": 0.0, "repeat's_area_A2": 36.9, "the_boundary's_plane_is": "no mirror or glide plane", "disturbed_atoms_per_nm2": 35.2, "net_bonds_missing_per_nm2": 2.7, "shortest_distances_A": {"bicrystal": {"Al–Al": 2.63, "Al–Cu": 2.45, "Cu–Cu": 2.38}, "bulk": {"Al–Al": 2.7, "Al–Cu": 2.56, "Cu–Cu": 2.4}}}, "structure_at_2.71_guests_per_nm2": {"guest's_place_among_the_atoms_between_counted_from_0": 22, "repeat_in_the_plane_A": [[7.6847, 0.0, 0.0], [0.8445, 4.8015, 0.0]], "lower_crystal": {"fills_the_heights_below_A": 4.835, "vectors_A": [[0.8445, 4.8015, 0.0], [-7.6847, 0.0, 0.0], [-3.8423, -1.8753, 2.3425]], "atoms_A": [["Cu", 8.482, 4.66, 6.592], ["Cu", 6.983, 6.123, 7.763], ["Al", 12.321, 5.26, 8.296], ["Al", 6.987, 3.647, 8.401], ["Al", 9.978, 3.116, 7.975], ["Al", 9.33, 5.791, 8.722]]}, "atoms_between_A": [["Cu", 2.301, 3.2, 5.417], ["Al", 5.301, 0.203, 5.629], ["Al", 7.645, 2.336, 5.952], ["Al", 2.307, 0.722, 6.063], ["Al", 4.645, 2.874, 6.377], ["Cu", 8.493, 4.665, 6.595], ["Cu", 6.138, 1.333, 7.751], ["Al", 2.289, 3.123, 7.984], ["Al", 3.786, 0.473, 8.317], ["Al", 6.979, 3.66, 8.375], ["Al", 0.796, 0.986, 8.739], ["Cu", 4.622, 2.803, 8.923], ["Cu", 3.125, 4.254, 10.152], ["Al", 6.126, 1.311, 10.284], ["Al", 0.789, 3.384, 10.578], ["Al", 3.187, 1.79, 10.787], ["Al", 5.471, 3.968, 11.013], ["Cu", 0.79, 0.948, 11.327], ["Cu", 6.9, 2.482, 12.388], ["Al", 3.31, 4.447, 12.648], ["Al", 6.669, 0.019, 12.755], ["Al", 4.627, 1.708, 13.152], ["F", 2.179, 3.336, 13.622], ["Al", 1.228, 1.771, 13.63], ["Cu", 5.415, 4.025, 13.756], ["Cu", 6.964, 2.584, 14.931], ["Al", 3.18, 0.658, 15.274], ["Al", 6.05, 0.275, 15.619], ["Al", 4.667, 2.827, 15.93], ["Al", 1.374, 3.469, 15.957], ["Cu", 0.822, 1.094, 16.075], ["Cu", 3.158, 4.369, 17.324], ["Al", 6.964, 2.586, 17.538], ["Al", 4.662, 0.435, 17.899], ["Al", 2.34, 2.01, 18.038], ["Al", 0.823, 4.752, 18.327], ["Cu", 4.672, 2.91, 18.505], ["Cu", 6.183, 1.448, 19.688], ["Al", 3.184, 4.433, 19.899], ["Al", 0.847, 2.287, 20.244], ["Al", 6.172, 3.916, 20.327], ["Al", 3.839, 1.761, 20.644], ["Cu", 0.842, 4.76, 20.86], ["Cu", 2.351, 3.295, 22.034], ["Al", 6.195, 1.503, 22.245], ["Al", 4.696, 4.159, 22.573], ["Al", 1.511, 0.965, 22.674], ["Al", 7.691, 3.631, 22.995], ["Cu", 3.855, 1.833, 23.211]], "upper_crystal": {"fills_the_heights_above_A": 23.793, "vectors_A": [[-0.8445, -4.8015, 0.0], [7.6847, 0.0, 0.0], [3.8423, 1.8753, 2.3425]], "atoms_A": [["Cu", 0.009, -0.048, 20.865], ["Cu", 1.507, -1.511, 22.036], ["Al", -3.831, -0.648, 22.569], ["Al", 1.504, 0.964, 22.674], ["Al", -1.487, 1.496, 22.248], ["Al", -0.839, -1.18, 22.994]]}}, "notes_on_the_results": {"doubts": ["Its disturbed atoms lie in separate layers, or spread over more than 9 Å, so it may include a fault beside the named boundary, and its values are those of the whole."]}, "run_times": ["r²SCAN relaxation between two leads, in our DFT code (84 atoms): 11 s on one H200.", "r²SCAN relaxation of a bicrystal and its third vector, in our DFT code, 2 runs (144 to 145 atoms): 93 to 148 s each on 32 vCPUs (Intel Xeon).", "r²SCAN relaxation between two leads, in our DFT code, 2 runs (85 to 169 atoms): 61 to 226 s each on 32 vCPUs (AMD EPYC, Intel Xeon).", "r²SCAN transmission in our DFT code, 3 runs (120 to 241 atoms): 3,266 to 7,915 s each on 32 vCPUs (AMD EPYC 9755, Intel Xeon).", "PBEsol transmission in our DFT code, 3 runs (120 to 241 atoms): 2,161 to 5,309 s each on 32 vCPUs (AMD EPYC 9755, Intel Xeon).", "LAK transmission in our DFT code, 3 runs (120 to 241 atoms): 1,526 to 7,355 s each on 32 vCPUs (AMD EPYC, AMD EPYC 9755).", "r²SCAN relaxation of a bicrystal and its third vector, in our DFT code, 2 runs (72 to 73 atoms): 118 to 186 s each on 16 vCPUs (Intel Xeon, Intel Xeon 6975P-C)."]}